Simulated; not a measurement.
{"material": "amorphous Ta₅₀Ti₅₀ oxide", "nominal_atomic_percent": {"O": 69.23, "Ta": 15.38, "Ti": 15.38}, "how_its_cells_were_made": "The learned potential PET-MAD-S 1.6 cooled 6 melts of about 104 atoms (starting temperature 3900 to 4200 K) at 86 to 93 K/ps, with its pressure corrected to DFT's, to 45% of their starting temperature, and then to 300 K in a few ps. VASP, in r²SCAN+rVV10 without spin, then relaxed each glass's atoms and volume at 0 K. Springs kept the hot anions from pairing. So fast a quench leaves more disorder than a real glass has, and the composition may really crystallise or unmix.", "cells": 6, "density": {"method": "The volume that VASP's r²SCAN+rVV10 gave after the learned potential's quench.", "known_error": "It was 4% from the measured density (root mean square) in 45 oxide glasses and dense films.", "g_per_cm3": 6.18}, "thermal_conductivity": {"method": "Calculated by the harmonic theory of Allen and Feldman, in r²SCAN+rVV10 without spin, by our plane-wave PAW DFT code. That relaxed each cell's atoms again at its volume, to 0.003 eV/Å, and found its force constants by perturbation theory, at 500 eV and Γ. They were interpolated to 4×4×4 wavevectors, with the long-ranged forces of the Born charges. A mode's diffusivity sums its couplings to the others by the heat flux, and we gave that sum's delta function a Gaussian's standard deviation of 1.1 to 1.2 meV, which is four spacings of the lower half of the modes. The modes have Bose–Einstein statistics, and the structure is frozen at every temperature. Anharmonicity, the long free paths of sound waves, any electrons' heat and a film's interfaces are left out.", "known_error": "It usually reads low, and it failed its check on films. For about 55 bulk oxide glasses at room temperature, it gave a median 0.8 of the measured value, and 0.65 to 1.1 for eight in ten. About a quarter of those were measured as diffusivities, which we multiplied by our own heat capacities. For 19 oxide and nitride films the median was 0.8 too, but that range was 0.5 to 1.6, and it predicted the changes between one laboratory's films no better than assuming none. In–Zn and In–Ga–Zn oxides read 0.45 to 0.75, and no oxide of Hf or Zr could be checked. Other temperatures are nearly unchecked, and the cold values can be much lower still, as Si₃N₄'s was at 100 K.", "numerical_tests": "In tests on three to fourteen oxide cells each, other k-points, a higher cutoff or HSE06 moved the value at 300 K by under 2%. Twice the atoms moved Al₂O₃'s by 2%, and SiO₂'s by −1 ± 8%. VASP's force constants, with our own sum, agreed within 3% in two cells.", "cautions": ["Some of these results are doubtful; see the notes after them."], "at_300_k_w_per_m_k": 0.84, "its_standard_error_over_the_cells": 0.01, "by_cell_at_300_k_w_per_m_k": {"1": 0.887, "2": 0.824, "3": 0.799, "4": 0.863, "5": 0.853, "6": 0.816}, "thermal_diffusivity_at_300_k_mm2_per_s": 0.345, "by_temperature_w_per_m_k": {"100 K": 0.4, "150 K": 0.564, "200 K": 0.685, "250 K": 0.775, "300 K": 0.84, "400 K": 0.926, "500 K": 0.975, "600 K": 1.01}, "notes_on_the_results": {"cautions": ["In cells 1 and 5, some interpolated modes away from Γ are imaginary, and are left out.", "In cell 5, halving or doubling the Gaussian changes the value at 100 K by 13%."]}}, "minimum_thermal_conductivity": {"method": "Cahill and Pohl's formula, for comparison, with the speeds of sound from Voigt's averages of VASP's r²SCAN+rVV10 elastic constants. For those a learned potential proposed how the ions follow a strain.", "known_error": "For about 75 oxides and nitrides, the value at 300 K was a median 1.0 times the measured one, and 0.7 to 1.6 for eight in ten. Such cells' Young's moduli average about a fifth under the measured ones, so the speeds are probably a tenth low.", "longitudinal_and_transverse_speeds_km_per_s": [4.71, 2.53], "at_300_k_w_per_m_k": 0.92, "at_high_temperature_w_per_m_k": 1.0}, "thermodynamics": {"method": "Our harmonic sums over the same r²SCAN+rVV10 modes of our DFT code, at constant volume.", "known_error": "They weren't checked against measurements. They leave out anharmonicity, expansion, the glass transition and the configurational entropy.", "heat_capacity_j_per_g_k": {"100 K": 0.156, "150 K": 0.239, "200 K": 0.305, "250 K": 0.356, "300 K": 0.394, "400 K": 0.443, "500 K": 0.472, "600 K": 0.49}, "vibrational_entropy_at_300_k_j_per_k_and_mole_of_atoms": 18.7, "zero_point_energy_mev_per_atom": 73.4}, "vibrations": {"method": "Our sums over the same harmonic r²SCAN+rVV10 modes and Allen–Feldman diffusivities of our DFT code, with the cells pooled. A participation ratio is 1 where all atoms share a mode's energy equally.", "known_error": "They weren't checked against measurements. In four cells of various glasses, VASP's wavenumbers agreed within about 5 cm⁻¹ (root mean square). So small a cell describes the lowest band poorly, and overstates a localised mode's participation ratio.", "columns": ["per cent of the modes", "their mean diffusivity in mm²/s", "per cent of the conductivity at 300 K", "their mean participation ratio at Γ", "per cent of the infrared intensity at Γ, by the Born charges of every cell"], "by_wavenumber_per_cm": {"0 to 100": [8.5, 0.573, 19.2, 0.22, 0.8], "100 to 200": [16.0, 0.374, 22.7, 0.36, 4.6], "200 to 300": [16.8, 0.349, 20.7, 0.42, 13.3], "300 to 400": [14.7, 0.313, 14.5, 0.4, 16.3], "400 to 500": [12.8, 0.251, 8.8, 0.34, 15.5], "500 to 600": [10.3, 0.245, 5.9, 0.27, 19.2], "600 to 700": [9.1, 0.249, 4.3, 0.25, 19.1], "700 to 800": [4.0, 0.261, 1.5, 0.21, 4.9], "800 to 900": [4.5, 0.345, 1.8, 0.22, 4.2], "900 to 1000": [2.9, 0.226, 0.6, 0.12, 2.1], "1000 to 1100": [0.3, 0.037, 0.0, 0.06, 0.1]}}, "dielectric_response": {"method": "Perturbation theory in r²SCAN+rVV10 by our DFT code, on a shifted 2×2×2 mesh, with the ions' part from the harmonic modes at Γ. One soft mode can dominate that part in a cell, so these are medians over every cell.", "known_error": "These weren't themselves checked against measurements. In 356 oxide cells both constants were a median 2% above those of a method in VASP, whose static constant erred by about 25% against measured oxides. That one was 1.6 to 1.8 times too high for five of nine films with much La or Zr, and only 0.4 to 0.6 of the four highest measured constants, those of Nb₂O₅, SrTa₂O₆, LaLuO₃ and a bismuth borate.", "electronic_dielectric_constant": 4.94, "static_dielectric_constant": 25.0, "mean_born_charges_e": {"O": -2.6, "Ta": 6.5, "Ti": 5.14}}, "run_times": ["r²SCAN+rVV10 relaxation, perturbation theory with a field and Allen–Feldman sums in our DFT code, 6 runs (104 atoms): 510 to 638 s each on 16 vCPUs (AMD EPYC)."]}